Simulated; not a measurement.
{"material": "amorphous Sn₆₈In₁₇W₁₅ oxide", "family": "amorphous oxide semiconductors", "design": {"base": "Sn", "second": "In", "second_percent": 17, "third": "W", "third_percent": 15, "fourth": null, "fourth_percent": 0}, "nominal_atomic_percent": {"In": 5.55, "O": 67.37, "Sn": 22.19, "W": 4.89}, "method": "One cell of this glass, which learned potentials quenched from the melt and DFT then relaxed. One cell's values scatter about the glass's. Springs kept the hot anions from pairing. So fast a quench leaves more disorder than a real glass has, and the composition may really crystallise or unmix. VASP then calculated the cells in r²SCAN+rVV10 at one k-point, without spin. A cell counts as relaxed if no force is over 0.15 eV/Å. A learned potential proposes how the ions follow a strain or a field, and directions in which it slides are pinned. That can leave one cell's modulus a fifth too high. The moduli are Voigt's averages, an upper bound. Neighbours are counted within 1.32 times the cation's usual distance to its three nearest anions, and their means are over the cations. The mean bond length averages each kind of bond's median. The formation energy is from the elements' crystals and molecules, whose runs had their own cutoff and k-meshes, with no correction. The electrons' responses are plain r²SCAN's. ε∞ is from our DFT code, by perturbation theory on a 3×3×3 mesh, with the cells as VASP had relaxed them. The ions' part of κ is VASP's, with Born charges from a finite field at one k-point. The spectrum is VASP's, of independent electrons on a 3×3×3 mesh, with the empty bands raised by HSE06's shift. Tauc's line is fitted where α is 30,000 to 200,000 per cm, and no gap is given where it ends well below the cells' lowest transitions. The index is at 633 nm, from our DFT code's ε∞, with that spectrum's dispersion.", "check_against_measurements": {"summary": "Against measurements on dense films and bulk glasses of oxides and oxynitrides, this method's mean error, and its root-mean-square error in a change, were: density 1% low and 5% (45 cases); Young's modulus 18% low and 21% (29 cases); index 1% high and 3% (34 cases); dielectric constant κ 3% low and 37% (76 cases); Tauc gap 13% low and 23% (31 cases, and 1 with no value). Over amorphous materials of all sorts, they were 1% high and 2% for 50 bond lengths, and 1% high and 13% for 53 coordination numbers. No formation energy or thermal conductivity was compared. Those cases had ε∞ from VASP's finite field at one k-point, so the index and κ with our DFT code's ε∞ haven't been compared with measurements.", "properties": {"density": {"bar": "met", "least_change_taken_as_resolved": "12%"}, "Young's modulus": {"bar": "missed, with an error in a change of 21% (23% among films), against a bar of 11% and 64% for predicting no change", "least_change_taken_as_resolved": "26%"}, "refractive index": {"bar": "missed, with an error in a change of 4.1% among films, against a bar of 3.5% and 19% for predicting no change", "least_change_taken_as_resolved": "7%"}, "dielectric constant κ": {"bar": "missed, with an error in a change of 37% (45% among films), against a bar of 15% and 90% for predicting no change", "least_change_taken_as_resolved": "57%"}, "mean bond length": {"bar": "missed, with an error in a change of 2.7% among films, against a bar of 2% and 22% for predicting no change", "least_change_taken_as_resolved": "4%"}, "mean coordination number": {"bar": "missed, with an error in a change of 13% (15% among films), against a bar of 10% and 69% for predicting no change", "least_change_taken_as_resolved": "17%"}}}, "atoms_in_the_cell": {"In": 6, "O": 68, "Sn": 22, "W": 5}, "density_g_per_cm3": 6.786, "youngs_modulus_gpa": 123.316, "mean_coordination": 5.879, "mean_bond_length_angstrom": 2.061, "formation_energy_ev_per_atom": -1.839, "static_dielectric_constant": 15.071, "refractive_index": 2.142, "tauc_gap_ev": 3.093, "bulk_modulus_gpa": 98.527, "shear_modulus_gpa": 47.745, "electronic_dielectric_constant": 4.374, "hse06_gap_between_levels_at_gamma_ev": 2.874, "failures": [], "structure_from_the_learned_potential": {"cubic_cell_side_angstrom": 10.938, "positions_angstrom": {"In": [[10.047, 4.767, 0.88], [7.914, 4.664, 8.613], [8.064, 7.149, 6.446], [1.687, 5.652, 3.394], [4.894, 0.62, 5.011], [6.746, 0.586, 1.618]], "O": [[7.888, 0.352, 8.952], [4.418, 1.288, 6.901], [1.361, 2.885, 8.65], [7.027, 0.057, 5.533], [0.78, 8.472, 10.632], [7.918, 7.01, 2.61], [6.0, 7.203, 0.506], [9.299, 3.108, 8.482], [0.676, 1.544, 2.998], [8.504, 3.93, 10.82], [2.897, 2.84, 2.966], [2.822, 3.385, 5.588], [5.477, 10.836, 3.179], [7.566, 9.454, 1.814], [3.275, 8.586, 0.657], [8.718, 0.989, 0.962], [2.072, 10.925, 9.208], [8.659, 8.836, 4.542], [7.639, 8.858, 10.259], [8.669, 0.469, 3.593], [4.144, 3.338, 8.655], [6.667, 2.295, 9.908], [10.175, 5.55, 2.762], [6.113, 10.287, 7.824], [1.282, 5.844, 5.553], [8.808, 6.57, 8.488], [3.119, 3.01, 0.047], [3.764, 7.005, 6.918], [0.715, 3.372, 0.602], [4.426, 1.005, 9.436], [6.263, 4.965, 3.777], [0.539, 0.25, 0.826], [4.877, 4.814, 1.257], [2.312, 5.302, 7.984], [5.225, 5.061, 6.213], [10.385, 1.062, 9.32], [2.108, 6.406, 1.478], [10.895, 10.332, 4.466], [0.749, 3.884, 3.79], [6.092, 7.792, 5.55], [5.509, 2.532, 4.45], [5.978, 4.991, 9.354], [10.304, 9.033, 2.017], [2.404, 9.508, 3.0], [7.942, 5.067, 6.509], [2.711, 0.855, 4.507], [3.502, 5.694, 10.086], [5.433, 10.13, 0.538], [5.637, 2.423, 1.475], [3.928, 8.844, 8.817], [8.637, 9.214, 6.927], [9.525, 0.734, 6.444], [9.621, 6.423, 5.138], [6.919, 2.759, 7.189], [9.785, 9.252, 9.136], [6.63, 8.002, 8.039], [1.691, 8.488, 6.151], [0.016, 3.099, 5.831], [1.451, 1.236, 6.599], [3.674, 5.301, 3.764], [3.178, 0.293, 1.051], [0.458, 7.199, 7.983], [0.823, 7.559, 3.499], [9.128, 6.98, 0.368], [0.255, 5.58, 10.22], [8.39, 3.275, 4.389], [4.63, 7.66, 2.774], [3.944, 9.707, 5.567]], "Sn": [[5.132, 6.459, 4.471], [8.734, 2.015, 10.158], [4.908, 8.741, 7.089], [10.681, 2.038, 7.53], [9.734, 7.537, 3.451], [3.806, 10.214, 10.223], [1.949, 1.888, 1.395], [1.345, 8.34, 1.656], [4.407, 5.248, 8.048], [4.261, 9.673, 2.189], [4.794, 3.651, 2.938], [6.03, 1.354, 8.187], [2.904, 1.683, 8.15], [5.12, 3.436, 10.635], [1.892, 9.996, 4.911], [4.074, 6.624, 0.894], [1.855, 4.365, 10.001], [10.257, 7.283, 9.632], [0.314, 10.357, 9.967], [10.278, 0.13, 2.473], [9.871, 4.474, 4.637], [6.755, 3.783, 5.48]], "W": [[7.565, 7.866, 1.043], [8.709, 10.568, 5.263], [1.803, 6.817, 6.906], [7.766, 9.468, 8.582], [1.656, 2.451, 4.787]]}}, "structure_relaxed_by_dft": {"cubic_cell_side_angstrom": 10.91, "positions_angstrom": {"In": [[10.0, 4.746, 0.913], [7.888, 4.643, 8.578], [8.04, 7.124, 6.433], [1.687, 5.621, 3.37], [4.881, 0.621, 4.991], [6.747, 0.581, 1.64]], "O": [[7.889, 0.35, 8.895], [4.412, 1.267, 6.881], [1.359, 2.864, 8.627], [7.007, 0.099, 5.546], [0.773, 8.434, 10.6], [7.867, 6.986, 2.624], [5.983, 7.176, 0.479], [9.29, 3.116, 8.471], [0.663, 1.539, 2.995], [8.468, 3.911, 10.813], [2.875, 2.862, 2.95], [2.821, 3.383, 5.575], [5.476, 10.79, 3.181], [7.564, 9.44, 1.826], [3.259, 8.566, 0.648], [8.718, 0.974, 0.959], [2.073, 10.896, 9.172], [8.609, 8.835, 4.504], [7.635, 8.849, 10.25], [8.619, 0.493, 3.581], [4.145, 3.319, 8.606], [6.662, 2.277, 9.885], [10.12, 5.545, 2.781], [6.097, 10.249, 7.818], [1.255, 5.818, 5.527], [8.757, 6.565, 8.475], [3.104, 3.012, 0.03], [3.742, 6.984, 6.896], [0.684, 3.341, 0.59], [4.428, 1.016, 9.422], [6.266, 4.959, 3.756], [0.549, 0.221, 0.827], [4.851, 4.799, 1.247], [2.297, 5.268, 7.948], [5.278, 5.072, 6.215], [10.366, 1.053, 9.308], [2.098, 6.375, 1.454], [10.846, 10.299, 4.449], [0.723, 3.877, 3.794], [6.093, 7.782, 5.531], [5.494, 2.533, 4.441], [5.964, 4.972, 9.337], [10.272, 9.013, 2.002], [2.394, 9.483, 3.005], [8.012, 5.023, 6.457], [2.718, 0.862, 4.468], [3.481, 5.701, 10.038], [5.434, 10.105, 0.537], [5.627, 2.407, 1.483], [3.894, 8.824, 8.79], [8.612, 9.198, 6.89], [9.529, 0.727, 6.437], [9.617, 6.466, 5.147], [6.907, 2.768, 7.178], [9.772, 9.221, 9.087], [6.6, 7.979, 8.028], [1.664, 8.478, 6.147], [0.02, 3.107, 5.845], [1.449, 1.214, 6.557], [3.668, 5.291, 3.78], [3.176, 0.301, 1.05], [0.431, 7.136, 7.965], [0.824, 7.531, 3.476], [9.106, 6.951, 0.393], [0.229, 5.55, 10.207], [8.399, 3.263, 4.358], [4.619, 7.641, 2.758], [3.926, 9.677, 5.551]], "Sn": [[5.133, 6.456, 4.444], [8.72, 2.013, 10.14], [4.887, 8.717, 7.071], [10.658, 2.03, 7.528], [9.703, 7.534, 3.435], [3.814, 10.194, 10.199], [1.937, 1.887, 1.387], [1.342, 8.321, 1.65], [4.395, 5.233, 8.026], [4.246, 9.653, 2.182], [4.785, 3.651, 2.931], [6.032, 1.341, 8.159], [2.906, 1.675, 8.124], [5.114, 3.41, 10.61], [1.876, 9.991, 4.91], [4.06, 6.609, 0.872], [1.838, 4.362, 9.965], [10.22, 7.251, 9.619], [0.324, 10.317, 9.935], [10.233, 0.134, 2.461], [9.839, 4.502, 4.688], [6.764, 3.763, 5.451]], "W": [[7.54, 7.849, 1.054], [8.684, 10.547, 5.253], [1.782, 6.793, 6.881], [7.759, 9.432, 8.56], [1.641, 2.451, 4.776]]}}, "run_times": ["r²SCAN response to a field in our DFT code, 4 runs (96 to 104 atoms): 30 to 37 s each on one H100."]}